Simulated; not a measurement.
{"formula": "KLiZnH4", "space_group": "P6_3", "property": "refractive index and optical absorption", "method": {"name": "r²SCAN by independent particles, moved to HSE06's gap, without excitons, local fields, phonons or spin–orbit coupling", "program": "dft", "known_error": "In our tests on 54 crystals with direct gaps over 1.2 eV, it missed the refractive index measured below the gap by 3% on average, while Abbe numbers were about a quarter too high, and absorption near the edge was often only half the measured."}, "notes": ["Coordinates of k are in the reciprocal axes of the conventional cell.", "The remaining notes are on the crystal's structure and ground state.", "The gap in r²SCAN is typically 20 to 30% too narrow, by our tests."], "values": {"refractive_index_at_long_wavelengths": 1.69, "electronic_permittivity": 2.84, "refractive_index_at_589_nm": 1.73, "birefringence_at_long_wavelengths": 0.001, "birefringence_at_589_nm": 0.001, "abbe_number": 25, "onset_of_direct_absorption_at_1_per_μm_eV": 5.67, "onset_above_band_gap_eV": 0.1, "onset_of_direct_absorption_at_10_per_μm_eV": 5.9, "direct_absorption_at_589_nm_per_μm": 0, "efficiency_of_an_ideal_solar_cell_0.5_μm_thick_by_direct_absorption_percent": 0.0}, "structure": {"cell": {"a": 5.119, "c": 8.737}, "sites": [["K", "2a", 0, 0, 0], ["Li", "2b", "1/3", "2/3", 0.2018], ["Zn", "2b", "1/3", "2/3", 0.8017], ["H", "2b", "1/3", "2/3", 0.99], ["H", "6c", 0.0302, 0.6683, 0.7467]], "relaxed_in": "r²SCAN", "starting_structure": "a calculated one, made by putting other elements into a structure from the Materials Project or the Crystallography Open Database and relaxing it with the learned potential PET-OMat"}, "ground_state": {"method": "r²SCAN", "program": "dft", "energy_above_hull_meV_per_atom": 0, "magnetic_order": "none"}, "notes_on_the_results": {"notes": ["Every transition is moved up by 0.73 eV, which makes the least direct gap 5.67 eV, as in HSE06. The band gap in HSE06 is 5.57 eV, and without phonons nothing is absorbed between the two.", "The transition across r²SCAN's least direct gap, at a point near k = (0.23, 0.01, 0), is weak: its Kane energy 2|p|²/m is 0.26 eV, as a mean over polarisations (0.38 across c and 0.01 along c). The first transition at that point whose mean Kane energy is 1 eV or more lies 0.27 eV higher.", "The polarisations' onsets lie close together: their spread, from where one reaches 1 per μm to where all do, is 0.05 eV.", "Up to 13 eV, the mean ε₂, smoothed by 0.1 eV, has peaks of 6.7 at 6.3 eV, 6.3 at 7.3 eV and 1.6 at 11.0 eV.", "The onsets share the error of HSE06's gap. In our tests on crystals other than halides to which it gave 4 to 6 eV, HSE06 missed 14 measured band gaps by 0.4 eV on average, nearly always too narrow, and 28 edges of absorption by as much, either way."]}, "run_times": {"this_property": ["HSE06 single point with band energies (14 atoms, 48 k-points, bands at 7 k-points): 10 s on 16 vCPUs (AMD EPYC).", "r²SCAN single point with independent-particle optics (14 atoms, 144 k-points, 71 bands, k·p interpolation between the k-points): 43 s on 4 vCPUs (Intel Xeon).", "r²SCAN single point with independent-particle optics (14 atoms, 144 k-points, 1 k-point for the optics, 28 empty bands): 26 s on 4 vCPUs (Intel Xeon).", "Together these used 7.3 vCPU-minutes."]}}